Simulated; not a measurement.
{"formula": "InGaP2", "space_group": "I-42d", "property": "quasiparticle band gap", "method": {"name": "G₀W₀ from r²SCAN, without phonons or spin–orbit coupling, but for the values that name the coupling", "program": "dft", "known_error": "In our tests on 16 semiconductors with heavy atoms, none an oxide, G₀W₀ from r²SCAN missed the measured band gap by 0.2 eV on average without spin–orbit coupling, and by 0.13 with it."}, "notes": ["For the gap with spin–orbit coupling, each band edge is moved as the coupling moves it in r²SCAN.", "The DFT code gives the quasiparticle levels, and our own scripts extrapolate them in plane waves and k-points and interpolate them onto a denser mesh of k-points."], "caution": "The crystal's structure or ground state is in some doubt; see the notes after the results.", "structure": {"cell": {"a": 5.69, "c": 11.279}, "sites": [["In", "4a", 0, 0, 0], ["Ga", "4b", 0, 0, 0.5], ["P", "8d", 0.2771, 0.25, 0.125]], "relaxed_in": "r²SCAN", "starting_structure": "a calculated one from the Alexandria database"}, "values": {"band_gap_eV": 2.01, "gap_type": "direct", "valence_top_at": "Γ", "conduction_bottom_at": "Γ", "least_direct_gap_eV": 2.01, "numerical_error_eV": 0.06, "quasiparticle_weight_at_valence_top": 0.77, "quasiparticle_weight_at_conduction_bottom": 0.78, "gap_between_the_same_states_in_r²SCAN_eV": 1.6, "gap_between_the_same_states_with_bare_exchange_eV": 7.2, "band_gap_with_spin_orbit_eV": 1.99, "least_direct_gap_with_spin_orbit_eV": 1.99}, "measured": ["Measured on InGaP2 (alloy, F-43m): band gap 1.9 eV (295 K).", "Measured on Ga0.5In0.5P (alloy, F-43m): band gap 1.98 eV.", "Measured on Ga0.5In0.5P (alloy, F-43m): band gap 1.85 eV (direct).", "Measured on GaInP2 (phase not stated): band gap 1.83 eV (p-type layer in tandem cell).", "Measured on Ga0.5In0.5P (alloy, F-43m): band gap 1.9 eV (298 K, direct, random alloy (disordered Ga/In))."], "ground_state": {"method": "r²SCAN", "program": "dft", "energy_above_hull_meV_per_atom": 12, "band_gap_eV": 1.6, "magnetic_order": "none"}, "notes_on_the_results": {"notes": ["On 32 k-points, with the screening and the empty bands cut off at 100 eV, G₀W₀'s gap is an unconverged 2.04 eV. Extrapolating the mesh, from 16 and 32 points, changes that by +0.04 eV. Extrapolating the basis, by runs with harder PAW files and cutoffs of up to 260 eV on a coarser mesh, and by a remainder that is fitted to higher cutoffs in small cells, changes it by −0.07 eV. The numerical error is about ±0.06 eV, mostly from the basis.", "The remaining notes are on the crystal's structure and ground state.", "Learned potentials relaxed some other structures of this formula and put them higher, and DFT didn't calculate them, so one may still be lower."]}, "run_times": {"this_property": ["G₀W₀@r²SCAN quasiparticle energies with their ground state, 6 runs (8 atoms): from 12 s (4 k-points, 451 bands, 100 eV screening cutoff) to 2.0 min (4 k-points, 1,790 bands, 260 eV screening cutoff) on 4 vCPUs (Intel Xeon), summing to 4.8 min.", "r²SCAN single point with band energies (8 atoms, 75 k-points, bands at 5 k-points): 7 s on 4 vCPUs (Intel Xeon).", "r²SCAN+SOC single point with band energies (8 atoms, 75 k-points, with a search for the band edges over many further k-points): 12 s on 16 vCPUs (AMD EPYC).", "Together these used 23 vCPU-minutes."]}}